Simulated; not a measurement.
{"formula": "SrSiTeO6", "space_group": "P312", "property": "Seebeck coefficient against doping and temperature", "of": {"carriers": "electrons"}, "method": {"name": "Boltzmann equation at a constant relaxation time, on HSE06's bands with spin–orbit coupling, as our own script fitted them to its levels and r²SCAN's", "program": "The DFT code and BoltzTraP2 26.3.1", "known_error": "In our only tests with gaps over 1 eV in r²SCAN, on three oxides and TiCoSb, whose gaps reach 2.2 eV, it fell short of all 14 measured coefficients, typically by a third."}, "notes": ["BoltzTraP2 interpolated the bands from 95 k-points that symmetry leaves distinct, and misses further points near the edges by about 2 meV.", "Each mass is that of one parabolic band with as many electrons and the same conductivity or Seebeck coefficient.", "The values without an axis are for grains of all orientations side by side.", "While one sign of carrier conducts, the coefficient depends on how the relaxation time changes with energy, and not on its length. The second set of values has scattering in proportion to the density of states, which in doped crystals missed measurements by more, nearly always falling short, and sometimes had the wrong sign.", "The highest power factor is sought among the dopings of 10¹⁷ to 10²¹ per cm³ that give the coefficient the carriers' own sign, and leave the Fermi level within 0.5 eV of the gap.", "Doping only moves the Fermi level in the static crystal's bands, which is crude at 10²¹ per cm³. Phonon drag and polarons are left out, and whether the crystal can be so doped or so heated isn't calculated.", "The remaining notes are on the crystal's structure and ground state.", "The gap in r²SCAN is typically 20 to 30% too narrow, by our tests."], "caution": "Some of these results are doubtful; see the notes after them.", "values": {"net_doping_per_cm3": [1e+18, 1e+19, 1e+20, 1e+21], "seebeck_coefficient_microvolt_per_K": {"300 K": [-416, -225, -76, null], "600 K": [-508, -312, -136, null], "900 K": [-564, -367, -181, -56]}, "seebeck_coefficient_with_scattering_by_density_of_states_microvolt_per_K": {"300 K": [-364, -178, -45, null], "600 K": [-454, -260, -90, null], "900 K": [-505, -309, -126, -2]}, "seebeck_coefficient_by_axis_microvolt_per_K": {"a": {"300 K": [-416, -225, -76, null], "600 K": [-509, -313, -137, null], "900 K": [-565, -368, -184, -61]}, "c": {"300 K": [-415, -224, -74, null], "600 K": [-505, -309, -132, null], "900 K": [-557, -360, -174, -32]}}, "conductivity_over_relaxation_time_1e18_per_ohm_m_s": {"300 K": [0.051, 0.51, 4.7, null], "600 K": [0.048, 0.48, 4.5, null], "900 K": [0.045, 0.45, 4.2, 29]}, "conductivity_over_relaxation_time_by_axis_1e18_per_ohm_m_s": {"a": {"300 K": [0.06, 0.59, 5.5, null], "600 K": [0.056, 0.56, 5.3, null], "900 K": [0.053, 0.53, 5.0, 37]}, "c": {"300 K": [0.034, 0.34, 3.1, null], "600 K": [0.031, 0.31, 2.9, null], "900 K": [0.029, 0.29, 2.7, 15]}}, "fermi_level_above_the_conduction_band_bottom_eV": {"300 K": [-0.06, 0.01, 0.13, null], "600 K": [-0.18, -0.05, 0.11, null], "900 K": [-0.32, -0.13, 0.08, 0.48]}, "conductivity_mass_in_electron_masses": {"300 K": [0.55, 0.56, 0.6, null], "600 K": [0.59, 0.59, 0.63, null], "900 K": [0.63, 0.63, 0.66, 0.96]}, "seebeck_mass_in_electron_masses": {"300 K": [0.55, 0.55, 0.57, null], "600 K": [0.56, 0.56, 0.57, null], "900 K": [0.57, 0.58, 0.59, 0.63]}, "highest_power_factor_over_relaxation_time_1e10_W_per_m_K2_s": {"300 K": 3.1, "600 K": 8.4, "900 K": 15}, "doping_at_that_power_factor_per_cm3": {"300 K": 4e+19, "600 K": 1e+20, "900 K": 2e+20}, "seebeck_coefficient_at_that_power_factor_microvolt_per_K": {"300 K": -130, "600 K": -136, "900 K": -142}, "gap_of_these_bands_eV": 5.41}, "structure": {"cell": {"a": 4.952, "c": 5.44}, "sites": [["Sr", "1a", 0, 0, 0], ["Si", "1d", "1/3", "2/3", 0.5], ["Te", "1f", "2/3", "1/3", 0.5], ["O", "6l", 0.0187, 0.3912, 0.6915]], "relaxed_in": "r²SCAN", "starting_structure": "a calculated one, made by putting other elements into a structure from the Materials Project or the Crystallography Open Database and relaxing it with the learned potential PET-OMat"}, "ground_state": {"method": "r²SCAN", "program": "dft", "energy_above_hull_meV_per_atom": 9, "magnetic_order": "none"}, "notes_on_the_results": {"notes": ["The bands are r²SCAN's, corrected by a fit to HSE06's own levels at 49 k-points. Near the edges the fit misses a point that is left out of it by about 5 meV, on average.", "The bands have a gap of 5.41 eV, against a gap of 4.28 eV in r²SCAN with spin–orbit coupling.", "Within 0.3 eV of their bottom, the conduction bands have minima at Γ (one valley).", "A null Seebeck coefficient at one doping is where the Fermi level would lie over 0.5 eV beyond the gap, which wasn't calculated."]}, "run_times": {"this_property": ["r²SCAN+SOC single point with band energies, 3 runs (9 atoms, 81 k-points): from 4 s (bands at 23 k-points) to 16 s (bands at 55 k-points) on 16 vCPUs, summing to 26 s.", "r²SCAN+SOC single point with band energies, 2 runs (9 atoms, 81 k-points): 22 s (bands at 6 k-points) and 24 s (bands at 13 k-points) on 4 vCPUs (Intel Xeon).", "Gaussian-process model of a hybrid's correction to the bands, 3 runs: 1 to 2 s each on 4 vCPUs (AMD EPYC), summing to 5 s.", "HSE06+SOC single point with band energies, 2 runs (9 atoms, 4×4×4 k-mesh, light settings): 2.1 min (bands at 20 k-points) and 2.6 min (bands at 16 k-points) on 16 vCPUs (Intel Xeon).", "BoltzTraP2, band interpolation and Boltzmann transport (9 atoms, 18 bands, 95 irreducible k-points): 14 s on 4 vCPUs (AMD EPYC).", "BoltzTraP2, band interpolation and search for valleys (9 atoms, 18 bands, 95 irreducible k-points): 4 s on 4 vCPUs (AMD EPYC).", "Together these used 86 vCPU-minutes."]}}